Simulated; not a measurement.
{"material": "amorphous SiO₂/largely crystalline HfO₂ with an oxide layer of 50% Ce and 50% Y", "family": "dipole layers between amorphous silica and largely crystalline hafnia", "design": {"dopant": "Y", "codopant": "Ce", "share": 50}, "added_cations_1e14_per_cm2": {"Ce": 3.63, "Y": 3.63}, "method": "Learned potentials made this structure. NEP89 quenched the two films, and PET-MAD relaxed them, and then, with every mass set to 25 u, melted the middle of the stack at 5000 K, held it at 3200 K for 4.5 ps, cooled it to 1400 K in 9 ps and then to 100 K, and relaxed it. r²SCAN at 500 eV (PAW, Γ point, dipole correction) then relaxed it for up to 12 steps, towards 0.12 eV/Å. Atoms tagged 0 stayed where the potentials put them, and those tagged 2 moved as one body. The undoped stacks' and crystalline oxides' values were calculated beforehand in the DFT code, with the same PAW files. A threshold shift is the vacuum step of a blank, which is the same stack with a layer of HfO₂, less this stack's.", "check_against_measurements": "This method missed its check: for six elements, differences between mean shifts were 0.32 V off, where 0.25 was allowed and predicting no change gives 0.44. That supports a large change's direction, and not its size. The other quantities are unchecked. No measured shift was compared for Ce. Measured with Y alone, in other stacks: −0.14 V for 0.1 nm of its oxide, and −0.22 V for 0.7 nm (Zheng et al., IEEE Transactions on Electron Devices, 2022).", "limits": "There is no silicon channel, gate metal or fixed charge, and the layer was put at the interface by hand. The potentials have no explicit long-range electrostatics. PET-MAD's energies favour large dipoles more than r²SCAN's do, so it probably exaggerates differences between layers. The slab's free faces can set its gap. The melt's height is fixed by an assumed volume for each oxide, which the added thickness mostly repeats.", "note": "This is one small glass. Its step scatters from glass to glass by 0.6 to 1.2 V, depending on the layer, so only the mean of many is a prediction. A state's shares are as the DFT code divides it among the atoms, and another division would give other shares.", "zero_of_the_shifts": "The blank only adds HfO₂ to HfO₂, which should shift nothing, yet its vacuum step lies 0.26 ± 0.05 V from that of the stack with no layer, for an unknown cause. So the zero of these shifts is unsure by about that much, and those from the blank were mostly more negative than the measured ones.", "threshold_shift_of_all_cells_V": {"mean": -0.413, "standard_error": 0.062, "cells": 125, "mean_from_the_stack_with_no_layer": -0.145}, "r2SCAN": {"vacuum_step_hafnia_less_silica_eV": 0.339, "slab_gap_eV": 1.471, "highest_filled_state_shares": {"Si": 0.0, "O": 0.95, "Hf": 0.04, "Ce": 0.0, "Y": 0.0}, "lowest_empty_state_shares": {"Si": 0.0, "O": 0.03, "Hf": 0.0, "Ce": 0.97, "Y": 0.0}, "threshold_shift_V": -0.736, "largest_force_left_eV_per_angstrom": 0.086, "dopants": {"Ce": {"effective_coordination_number": 4.25, "oxygen_bond_angstrom": 2.198, "share_of_its_oxygens_on_Si": 0.24, "share_of_its_oxygens_on_Hf": 0.62}, "Y": {"effective_coordination_number": 5.51, "oxygen_bond_angstrom": 2.283, "share_of_its_oxygens_on_Si": 0.48, "share_of_its_oxygens_on_Hf": 0.52}}, "Si_O_Si_bridges": 39, "oxygens_on_one_Si": 18, "O_O_bonds": 0}, "structure_from_the_learned_potentials": {"cell_angstrom": [10.5, 10.5, 30.0], "elements": "Si O O Si Si Si Si O O Si Si O Si O O O O O O Si O O Si O O O O Si O Si O Si O O O O O O Si O O O Si O Si O Si Si O Si O Si Si O O Si O O O O O O O Si O Si O O O O O O O O O O Hf O O O O O O Hf Hf O Hf Hf Hf Hf O Hf O O Hf Hf Hf O O O O O O Hf Hf O O O O O O O Hf O O Hf O O O O O Hf O Hf O O O O O O O Hf O Hf O Hf Hf O O O Hf O Hf Hf O O O O Ce O Y Y Ce O Ce O O O O O O O Ce Y O Y", "tags": "1110011111001010100011011001101010001010101110000111001010011011011101011112112112111111121112112111212211211121221112212111221212211211211122111111111111111111111111", "positions_angstrom": [[0.796, 8.393, 16.399], [3.446, 4.922, 10.252], [3.16, 7.506, 10.516], [3.596, 3.694, 6.452], [5.059, 10.08, 8.272], [2.245, 9.832, 14.402], [9.629, 2.426, 13.074], [2.57, 9.852, 11.437], [1.472, 8.725, 13.435], [0.018, 6.622, 10.657], [6.963, 6.134, 8.039], [6.933, 4.547, 8.33], [9.332, 0.241, 11.027], [4.485, 0.013, 5.062], [4.091, 1.753, 15.949], [4.47, 0.942, 7.576], [9.763, 8.373, 15.859], [0.477, 1.61, 7.719], [4.698, 9.013, 7.124], [1.615, 8.083, 6.911], [3.813, 9.508, 14.459], [10.346, 6.095, 9.155], [4.222, 6.594, 6.405], [0.112, 10.448, 11.998], [7.831, 4.327, 10.599], [10.227, 4.294, 7.061], [6.672, 10.283, 8.438], [3.825, 8.947, 10.876], [6.462, 10.336, 13.625], [5.058, 1.201, 6.058], [8.435, 8.34, 13.74], [3.952, 9.093, 5.66], [9.924, 0.133, 9.536], [4.401, 7.62, 5.124], [2.312, 8.982, 5.702], [0.42, 6.954, 6.838], [8.908, 1.682, 11.712], [8.428, 6.353, 7.337], [3.037, 3.62, 9.329], [5.656, 6.439, 7.147], [0.496, 8.158, 10.894], [4.059, 3.789, 8.0], [5.408, 9.499, 14.595], [3.112, 2.334, 10.241], [7.216, 3.304, 9.339], [4.502, 2.638, 5.608], [7.608, 0.792, 7.54], [0.862, 3.185, 7.536], [8.03, 2.126, 8.411], [7.62, 5.921, 10.893], [1.24, 5.824, 11.432], [8.89, 7.354, 14.915], [9.959, 5.845, 7.577], [2.048, 3.235, 6.436], [9.076, 6.503, 11.354], [10.395, 0.1, 7.973], [7.054, 6.746, 9.568], [1.39, 3.783, 8.963], [3.802, 5.15, 5.804], [4.284, 9.734, 9.585], [1.664, 7.11, 15.937], [8.996, 0.065, 7.11], [5.414, 6.797, 18.807], [2.867, 6.072, 11.18], [0.916, 9.347, 7.712], [1.136, 9.226, 11.916], [6.193, 2.508, 10.277], [3.448, 6.03, 12.697], [6.688, 1.162, 6.224], [8.482, 3.555, 13.346], [2.917, 7.122, 7.32], [6.669, 6.459, 12.12], [4.072, 7.042, 21.5], [6.776, 2.347, 15.34], [1.404, 5.684, 18.33], [6.824, 0.138, 24.938], [7.329, 6.312, 17.816], [9.197, 7.47, 21.162], [8.754, 5.914, 23.298], [8.171, 7.978, 18.617], [7.683, 6.655, 15.783], [10.018, 3.874, 22.557], [4.673, 2.004, 12.802], [5.126, 6.124, 13.795], [10.485, 4.027, 18.578], [6.676, 4.481, 16.91], [3.116, 2.784, 18.901], [5.09, 3.594, 15.896], [0.141, 2.229, 21.393], [5.352, 5.714, 23.808], [6.824, 1.91, 20.233], [5.691, 2.086, 21.933], [6.508, 5.775, 22.142], [3.664, 9.306, 23.766], [5.492, 5.611, 20.448], [10.397, 5.787, 22.06], [7.691, 7.492, 22.592], [3.979, 2.174, 20.81], [1.015, 8.263, 20.442], [5.864, 4.332, 13.999], [6.736, 4.716, 24.782], [3.231, 8.317, 18.646], [0.456, 7.415, 23.062], [5.584, 9.757, 23.748], [10.013, 7.286, 19.224], [8.998, 3.173, 17.36], [7.498, 2.581, 22.849], [5.555, 9.873, 18.952], [5.904, 9.914, 16.065], [3.894, 4.576, 19.93], [2.076, 2.377, 22.683], [3.211, 0.744, 18.383], [2.828, 0.449, 22.511], [6.15, 7.785, 23.918], [0.407, 4.011, 15.54], [7.372, 2.928, 18.576], [3.418, 4.021, 17.2], [6.47, 0.17, 22.131], [4.71, 4.001, 22.785], [5.829, 7.974, 14.207], [3.598, 6.446, 24.31], [2.922, 3.903, 21.791], [9.435, 2.769, 19.861], [4.674, 8.452, 20.092], [8.633, 9.172, 23.209], [9.977, 0.706, 22.653], [1.548, 3.405, 20.252], [8.989, 2.301, 24.888], [0.556, 3.085, 12.723], [1.925, 5.54, 22.276], [4.544, 1.192, 23.335], [1.934, 9.749, 19.386], [9.563, 1.478, 14.408], [8.266, 0.83, 23.769], [0.619, 8.691, 17.988], [10.302, 9.208, 21.967], [8.39, 3.957, 23.983], [9.479, 10.01, 20.198], [1.349, 0.664, 20.725], [6.532, 8.246, 20.982], [2.548, 7.573, 23.066], [1.543, 9.504, 22.814], [6.999, 8.645, 12.411], [5.083, 0.713, 17.463], [5.309, 2.604, 18.097], [4.41, 5.789, 15.593], [1.565, 9.751, 15.877], [7.341, 0.926, 17.757], [7.53, 10.14, 19.815], [3.469, 9.792, 20.916], [1.876, 2.282, 15.758], [8.521, 4.259, 15.479], [1.306, 5.208, 14.16], [10.202, 5.452, 20.122], [6.493, 2.522, 12.526], [8.09, 9.74, 11.201], [2.752, 3.668, 14.235], [9.273, 5.759, 17.832], [5.066, 8.766, 11.827], [7.064, 4.845, 19.44], [1.322, 2.628, 17.872], [2.015, 0.84, 13.96], [3.161, 6.222, 17.583], [7.913, 0.615, 15.593], [9.727, 6.079, 14.381], [2.574, 2.155, 12.301]]}, "structure_after_r2SCAN": {"cell_angstrom": [10.5, 10.5, 30.0], "elements": "Si O O Si Si Si Si O O Si Si O Si O O O O O O Si O O Si O O O O Si O Si O Si O O O O O O Si O O O Si O Si O Si Si O Si O Si Si O O Si O O O O O O O Si O Si O O O O O O O O O O Hf O O O O O O Hf Hf O Hf Hf Hf Hf O Hf O O Hf Hf Hf O O O O O O Hf Hf O O O O O O O Hf O O Hf O O O O O Hf O Hf O O O O O O O Hf O Hf O Hf Hf O O O Hf O Hf Hf O O O O Ce O Y Y Ce O Ce O O O O O O O Ce Y O Y", "tags": "1110011111001010100011011001101010001010101110000111001010011011011101011112112112111111121112112111212211211121221112212111221212211211211122111111111111111111111111", "positions_angstrom": [[0.984, 7.807, 16.336], [3.477, 4.873, 10.24], [3.255, 7.416, 10.634], [3.596, 3.694, 6.452], [5.059, 10.08, 8.272], [2.351, 9.44, 14.37], [9.65, 2.188, 13.008], [2.736, 9.749, 11.503], [1.542, 8.426, 13.328], [0.077, 6.576, 10.641], [6.963, 6.134, 8.039], [6.933, 4.547, 8.33], [9.437, 0.034, 11.031], [4.485, 0.013, 5.062], [4.301, 1.213, 15.948], [4.47, 0.942, 7.576], [9.94, 7.834, 15.851], [0.477, 1.61, 7.719], [4.698, 9.013, 7.124], [1.615, 8.083, 6.911], [3.923, 9.138, 14.304], [10.363, 6.063, 9.147], [4.222, 6.594, 6.405], [0.302, 10.353, 11.929], [8.202, 4.265, 10.398], [10.227, 4.294, 7.061], [6.672, 10.283, 8.438], [3.986, 8.844, 10.891], [6.624, 9.915, 13.606], [5.058, 1.201, 6.058], [8.507, 7.948, 13.832], [3.952, 9.093, 5.66], [9.942, 0.071, 9.519], [4.401, 7.62, 5.124], [2.312, 8.982, 5.702], [0.42, 6.954, 6.838], [8.93, 1.45, 11.665], [8.428, 6.353, 7.337], [3.037, 3.585, 9.332], [5.656, 6.439, 7.147], [0.603, 8.107, 10.77], [4.059, 3.789, 8.0], [5.512, 9.068, 14.497], [3.105, 2.281, 10.222], [7.301, 3.315, 9.335], [4.502, 2.638, 5.608], [7.608, 0.792, 7.54], [0.862, 3.185, 7.536], [8.03, 2.126, 8.411], [7.752, 5.753, 10.828], [1.275, 5.766, 11.439], [8.991, 6.876, 14.924], [9.959, 5.845, 7.577], [2.048, 3.235, 6.436], [9.12, 6.512, 11.351], [10.395, 0.1, 7.973], [7.111, 6.686, 9.596], [1.39, 3.783, 8.963], [3.802, 5.15, 5.804], [4.282, 9.664, 9.564], [1.824, 6.522, 15.82], [8.996, 0.065, 7.11], [5.586, 6.064, 18.752], [2.918, 5.966, 11.239], [0.916, 9.347, 7.712], [1.277, 9.08, 11.864], [6.287, 2.618, 10.363], [3.498, 5.783, 12.747], [6.688, 1.162, 6.224], [8.501, 3.297, 13.304], [2.917, 7.122, 7.32], [6.754, 6.074, 12.083], [4.262, 6.3, 21.427], [6.899, 1.84, 15.186], [1.474, 5.116, 18.277], [7.033, -0.655, 24.888], [7.499, 5.65, 17.793], [9.42, 6.692, 21.107], [8.963, 5.121, 23.248], [8.436, 7.244, 18.6], [7.797, 6.163, 15.782], [10.227, 3.081, 22.506], [4.714, 1.388, 12.64], [5.219, 5.654, 13.781], [10.648, 3.3, 18.516], [6.858, 3.895, 16.805], [3.334, 2.097, 18.879], [5.296, 3.048, 15.84], [0.337, 1.451, 21.346], [5.561, 4.921, 23.757], [7.052, 1.109, 20.206], [5.893, 1.305, 21.899], [6.694, 5.008, 22.076], [3.874, 8.513, 23.716], [5.671, 4.855, 20.395], [10.604, 4.996, 22.016], [7.9, 6.699, 22.542], [4.189, 1.423, 20.761], [1.23, 7.511, 20.368], [5.796, 3.782, 13.865], [6.945, 3.923, 24.731], [3.452, 7.607, 18.575], [0.665, 6.622, 23.012], [5.793, 8.964, 23.697], [10.286, 6.502, 19.162], [9.172, 2.412, 17.294], [7.707, 1.788, 22.798], [5.772, 9.157, 18.899], [6.006, 9.362, 15.991], [4.061, 3.842, 19.912], [2.285, 1.584, 22.632], [3.412, 0.052, 18.365], [3.037, -0.344, 22.46], [6.359, 6.992, 23.868], [0.609, 3.571, 15.58], [7.602, 2.184, 18.616], [3.594, 3.429, 17.146], [6.678, -0.623, 22.08], [4.919, 3.208, 22.734], [5.878, 7.545, 14.059], [3.807, 5.653, 24.26], [3.125, 3.113, 21.772], [9.612, 2.015, 19.792], [4.895, 7.717, 20.038], [8.842, 8.379, 23.159], [10.186, -0.087, 22.603], [1.742, 2.64, 20.225], [9.198, 1.508, 24.837], [0.598, 2.821, 12.679], [2.134, 4.747, 22.225], [4.754, 0.399, 23.284], [2.145, 9.044, 19.336], [9.578, 1.211, 14.314], [8.475, 0.037, 23.718], [0.853, 8.004, 17.937], [10.512, 8.42, 21.931], [8.599, 3.164, 23.933], [9.701, 9.294, 20.164], [1.559, -0.093, 20.684], [6.737, 7.468, 20.917], [2.757, 6.78, 23.015], [1.752, 8.711, 22.764], [7.186, 8.246, 12.372], [5.28, 0.08, 17.472], [5.499, 1.968, 18.138], [4.598, 5.305, 15.595], [1.752, 9.172, 15.85], [7.481, 0.275, 17.663], [7.757, 9.355, 19.765], [3.679, 9.045, 20.846], [2.133, 1.891, 15.739], [8.758, 3.693, 15.53], [1.377, 4.762, 14.088], [10.361, 4.665, 20.07], [6.516, 2.072, 12.552], [8.306, 9.433, 11.259], [2.869, 3.255, 14.095], [9.411, 4.986, 17.72], [5.327, 8.635, 11.681], [7.239, 4.113, 19.381], [1.544, 1.98, 17.823], [2.062, 0.461, 14.019], [3.297, 5.604, 17.521], [8.061, 0.122, 15.49], [9.837, 5.622, 14.338], [2.61, 1.742, 12.237]]}, "run_times": ["melt and quench of 2 cells with the learned potential PET-MAD, 64 runs (166 atoms): 2,122 to 6,489 s each on 4 vCPUs (AMD EPYC, Intel Xeon).", "r²SCAN relaxation, 128 runs (166 atoms): 437 to 18,633 s each on 16 vCPUs (AMD EPYC, Intel Xeon).", "HSE06 single point, 4 runs (166 atoms): 492 to 839 s each on 16 vCPUs (AMD EPYC)."]}